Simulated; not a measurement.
{"formula": "MoMn2GeN", "space_group": "P4/mmm", "property": "orbital make-up of the electronic states", "method": {"name": "r²SCAN, with Löwdin's projections of the states", "program": "our DFT code", "known_error": "In our tests on 61 crystals, our DFT code and VASP agreed within 0.05 eV on a centre and 1 point on a share nine times in ten, but another choice of orbitals often changes a share by 10 to 60% of itself, and typically moves a centre by 0.1 eV, or by 0.3 for an early metal's d and 0.7 for a metal's p."}, "notes": ["Our DFT code projects the states on free atoms' orbitals, made orthogonal by Löwdin's method, and our own script averages over energy, so counts and shares are approximate.", "A shell's centre is the mean energy of the middle 80% of its filled states, over all its element's atoms, and its marks are the means around their 10% and 90% points. Its count includes its share of the bonds, so a formally empty shell has one too.", "What a shell has below the lowest energy that is counted, as in the 2s bands of N, O and F, is left out, so its count can be short.", "Energies are from the Fermi level, and states are counted down to −12 eV, or −17 for Ge 4s. A shell may have gaps between its marks, so its centre is a mean and needn't be a level. Weight in a distant band can pull a mark far out, and the centre too.", "Densities of states are of both spins, and are converged to about 5%, except beside narrow peaks and in dips. Those at the Fermi level are averaged over about 0.1 eV, so beside a steep edge they take in its tail.", "The rest of the states lies in shells that aren't named, such as most elements' outer s, or in no orbital, as between the atoms. Most metals' empty p shells aren't projected on, so their neighbours' counts and shares take in part of that weight.", "The remaining notes are on the crystal's structure and ground state.", "r²SCAN can give a metal moments that are too large, or that the real one lacks, and can choose the wrong order."], "caution": "The crystal's structure or ground state is in some doubt; see the notes after the results.", "values": {"filled_shells": {"Mo 4d": {"electrons_per_atom": 5.2, "centre_eV": -3.1, "lower_mark_eV": -7.5, "upper_mark_eV": -0.6}, "Mn 3d": {"electrons_per_atom": 5.6, "centre_eV": -3.04, "lower_mark_eV": -5.9, "upper_mark_eV": -1.0}, "Ge 4s": {"electrons_per_atom": 1.4, "centre_eV": -9.89, "lower_mark_eV": -10.8, "upper_mark_eV": -5.3}, "Ge 4p": {"electrons_per_atom": 3.1, "centre_eV": -4.08, "lower_mark_eV": -6.2, "upper_mark_eV": -1.2}, "N 2p": {"electrons_per_atom": 4.2, "centre_eV": -6.79, "lower_mark_eV": -8.3, "upper_mark_eV": -3.6}}, "states_at_the_fermi_level_per_eV_per_atom": 0.55, "mean_states_per_eV_per_atom_in_ranges_from_the_fermi_level": {"−1.5 to 0 eV": 0.55, "−0.3 to 0 eV": 0.49, "0 to 0.3 eV": 0.58, "0 to 1.5 eV": 0.68}, "shares_at_the_fermi_level_percent": {"Mo 4d": 39, "Mn 3d": 37, "Ge 4p": 10, "N 2p": 3, "Ge 4s": 2, "the rest": 8}, "states_at_the_fermi_level_per_eV_per_atom_of_its_element": {"Mo 4d": 1.09, "Mn 3d": 0.51, "Ge 4s": 0.067, "Ge 4p": 0.29, "N 2p": 0.086}}, "structure": {"cell": {"a": 3.929, "c": 4.097}, "sites": [["Mo", "1a", 0, 0, 0], ["Mn", "2e", 0, 0.5, 0.5], ["Ge", "1c", 0.5, 0.5, 0], ["N", "1b", 0, 0, 0.5]], "relaxed_in": "r²SCAN", "starting_structure": "a calculated one from the Alexandria database"}, "ground_state": {"method": "r²SCAN", "program": "our DFT code", "energy_above_hull_meV_per_atom": 114, "magnetic_order": "antiferromagnetic", "kind_of_order_is_decided_in_this_method": false}, "notes_on_the_results": {"notes": ["Within 1.5 eV of the Fermi level the density of states, per eV and atom and averaged over about 0.1 eV, is highest (1.08) at the upper end of that range. Within 1.5 eV of the Fermi level it is lowest (0.41) at −0.55 eV.", "The remaining notes are on the crystal's structure and ground state.", "The magnetic order is undecided, since the lowest states are too close to rank with confidence."]}, "run_times": {"this_property": ["Our DFT code, r²SCAN single point with density of states (10 atoms, 405 k-points, 2,312-point k-mesh for the density of states, spin-polarised): 40 s on 16 vCPUs (Intel Xeon)."]}}